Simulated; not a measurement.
{"film": "amorphous InGaZnO₄ of low density (5.53 g/cm³)", "defect": "one added F", "series": "Added F atoms in amorphous InGaZnO₄ of low density (5.53 g/cm³), from site to site", "method": "Plane-wave PAW DFT in our DFT code, at the one k-point (¼, ¼, ¼) and at the film's own fixed lattice. r²SCAN found the structures, with the middle of a smooth cutoff at 330 eV in the searches and then at 540 eV. HSE06, DD-PBE0 and HISS are single points at those structures, at 510 eV. DD-PBE0 has 1/ε∞ = 0.292 of exact exchange, by the film's calculated ε∞, and HISS is a double range-separated hybrid. An even number of electrons was relaxed without spin, and then tested for a lower magnetic state in r²SCAN, but not in the hybrids. \"HSE06, relaxed\" is no single point, but has each structure converged again in HSE06. At each charge DFT relaxed starting structures about the site. Where a first round of those gave a form of the wanted sort, with an even number of electrons, a learned potential proposed more. The lowest form of that sort was taken, which needn't be the lowest in the cell. Where hops were searched, it then settled, step by step, into any lower minimum that it reaches with its charge kept, either over less than 0.2 eV or, if that minimum is no hop away, by a way no higher than its lowest hop. The film wasn't annealed about it. Only the ion F⁻ was searched, between the film's atoms or in the place of an O that it pushes out. The first starts lay within about 3.5 Å of the chosen O, and were followed wherever they relaxed to. A formation energy has the Fermi level at the same method's conduction edge, counts F from ½F₂ at rest, and has Kumagai and Oba's correction for a charge's images. The edges are from a 2×2×2 mesh through Γ. Electrons that spread over more than a quarter of the atoms are the band's, and give no value. Atoms' charges and spins, lengths and harmonic wavenumbers are r²SCAN's, the last with all but the defect's own atoms held. A free energy adds the ideal gases, those atoms' modes and an O₂'s spin states, less the chosen O's three modes for each O of the film that those atoms include or replace, and no other change in the film's vibrations or edges. To see whether the glass itself had relaxed, each of r²SCAN's forms was undone and relaxed, which can miss a gain. A form one hop away wasn't, and may include one. It's the end of a hop that was recorded, and others may end lower. In, Ga and Zn count as bonded to O, F or N within 2.65, 2.35 and 2.5 Å, and to Cl within 0.35 more. Two anions are bonded within 2.1 Å, or 2.3 with Cl. A metal's count of O leaves out an added O₂. Its bond to O is broken or made if it passes that length by 0.15 Å on both sides. Coordinates are in Å from the middle of the defect's anions, or from the O that has most of a lone hole, as are a form's distances to the chosen site and to other forms. The film's change leaves out any atom that is added or taken out, with its bonds.", "film's_making": "The film is modelled by 8 cubic, periodic and stoichiometric cells of 168 atoms, with no surface and no hydrogen of their own. A learned potential cooled each from a melt, at 10 K/ps from 1,900 to 700 K, in a swollen box that it then released, which left it less dense, with wider voids. r²SCAN relaxed the cells to zero pressure, though a cube keeps a shear stress of about 1 GPa, and aged them: it put a vacancy (neutral, and +2) or a proton at each O, or a hydride beside each metal atom, relaxed, undid that and relaxed again, and kept any form that was over 0.04 eV lower with no O–O or metal–metal bond. A wider search can still find lower ones. A sputtered or ALD film isn't made so, and its structure may differ.", "known_errors": "At 30 sites of ten such defects in three compositions, r²SCAN's search was repeated with up to twice the starts and other random shakes. Of their 55 forms, 51 kept their energy within 0.05 eV. The other four differed by 0.3 to 0.5 eV (20 to 35% of r²SCAN's mean gap), two each way, so a search can miss a lower form. In cells four times as large, relaxed again in r²SCAN at the lower cutoff and with no new search, 55 formation energies moved by 0.13 eV, and 39 levels by 0.12 (root mean squares; both about 9% of that gap). Those of charged added O, of two holes and of two trapped electrons moved by up to 0.5. At the same structures, 16 r²SCAN levels differed in VASP by 0.04 eV, and 47 formation energies by 0.08 (root mean squares; 3 and 6% of that gap).", "lab_check": "No energy or level of this defect in an amorphous film was compared with a measurement, so those and their trends with composition are unchecked. In crystals, the enthalpies of making ZnF₂ and GaF₃ from their metals' oxides and F₂, with O₂ given off, were compared with measured ones, at 298 K and with r²SCAN's harmonic modes. HSE06's were 2.5% off (0.05 eV for each F; a root mean square), within our bar of 0.2 eV, r²SCAN's and DD-PBE0's 3%, and HISS's 6%. HSE06's gap of amorphous InGaZnO₄ is 21% under measured ones, and DD-PBE0's and HISS's are 8 to 9% over.", "cell": {"atoms": "In24 Ga24 Zn24 O96", "side_Å": 13.27, "film's_density_g/cm³": 5.53}, "site": "cell 6, site 164, an O that was chosen at random, apart from its cell's others", "cell's_gap_eV": {"r²SCAN": 1.4, "HSE06": 2.57, "DD-PBE0": 3.68, "HISS": 3.44, "HSE06, relaxed": 2.65}, "calculated_static_permittivity_in_the_correction": 11.0, "charges": [{"charge": "−1", "starting_structures": "45", "it_is": "a fluoride ion", "its_anions": [{"atom": "F", "its_metals_(and_how_many_O_each_has)": "Ga at 2.00 Å (4 O), In at 2.20 Å (5 O)", "Bader_charge_e": -0.81}], "from_the_chosen_site_Å": 3.94, "film's_change": {"furthest_move": "O by 2.28 Å", "move_over_0.5_Å": "3 O", "bonds_made": "1 In–O, 1 Ga–O and 1 Zn–O"}, "atoms_within_3.5_Å_xyz": "F 0.00 0.00 0.00; Ga 1.21 0.25 1.57; In 1.52 -1.00 -1.23; Zn -1.08 1.13 -2.03; O -0.26 1.33 2.29; O 2.45 -0.87 0.66; O 0.23 -0.15 -2.71; O -2.49 -0.45 -1.51; Ga -1.49 -2.07 -1.55; O -1.40 2.58 -0.67; O 0.48 -1.06 2.78; O 2.25 1.76 1.07; O 0.24 -2.68 -1.45; Zn -0.65 2.83 1.24; Ga -1.17 -0.13 2.96; O -2.65 -0.62 1.95; Zn -3.35 0.09 0.13; O 2.89 0.57 -1.69", "its_own_atoms'_wavenumbers_cm⁻¹": [354, 333, 151], "formation_energy_eV": {"r²SCAN": -3.18, "HSE06": -3.11, "DD-PBE0": -3.61, "HISS": -3.58, "HSE06, relaxed": -3.14}, "of_which_the_images'_correction_in_r²SCAN_eV": 0.11, "to_add_for_a_free_energy_eV": {"against": "1 bar of F₂", "100 °C": 0.32}}], "note_on_the_runs": "A run of rough relaxations has up to four, with the time of all and the steps of the longest.", "run_times": ["rough r²SCAN relaxations of a search, in our DFT code, 13 runs (168 to 169 atoms): 150 to 2,509 s each on 4 vCPUs (AMD EPYC, Intel Xeon).", "relaxations with a learned potential, and not DFT (169 atoms): 7 s on one shared H100.", "r²SCAN relaxation and single point, in our DFT code, 3 runs (168 to 169 atoms): 211 to 405 s each on 8 vCPUs (AMD EPYC).", "single points in HSE06, DD-PBE0, HISS, with the search for lower states, in our DFT code (169 atoms): 61 s on one H100.", "HSE06 relaxation and single point, in our DFT code (169 atoms): 24 s on one H100.", "r²SCAN force constants by finite differences, in our DFT code, 2 runs (168 to 169 atoms): 229 to 286 s each on 8 vCPUs (AMD EPYC).", "the molecule F₂ in each method, with its modes, in our DFT code (2 atoms): 455 s on 8 vCPUs (Intel Xeon).", "rough r²SCAN relaxations of a search, in our DFT code (168 atoms): 55 s on 8 vCPUs (AMD EPYC).", "single points in HSE06, DD-PBE0, HISS, with the search for lower states, in our DFT code (168 atoms): 51 s on one H200.", "HSE06 relaxation and single point, in our DFT code (168 atoms): 20 s on one H200.", "single points in r²SCAN, HSE06, DD-PBE0, HISS, with the search for lower states, in our DFT code (168 atoms): 166 s on one H200.", "single points in HSE06, with the search for lower states, in our DFT code (168 atoms): 36 s on one H200."]}